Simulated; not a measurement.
{"formula": "Y2RhSbO7", "space_group": "Imma", "property": "electric field gradients and quadrupole couplings", "method": {"name": "r²SCAN", "program": "dft", "known_error": "In our tests on 74 crystals, 83 quadrupole couplings of various elements lay typically 10% from the measured ones, and within 25% four times in five, though small ones can be far off."}, "notes": ["The gradients are for atoms at rest. Vzz is the tensor's principal value of largest size. A coupling is the size of eQVzz/h, for the isotope's tabulated quadrupole moment Q (Stone, IAEA, INDC(NDS)-0833, 2021). A site's number counts its element's sites in the structure's order.", "Spin–orbit coupling is left out, which can move the gradients at and beside Sb. In our tests it moved some heavy elements' by next to nothing, and Bi's in Bi₂Se₃ by over half.", "The remaining notes are on the crystal's structure and ground state.", "In our tests on compounds of Rh, Ir, Pd, Pt or Au with oxygen or a halogen, the gap in r²SCAN was typically 30 to 50% narrower than HSE06's, which may itself be too wide."], "caution": "Some of these results are doubtful; see the notes after them.", "structure": {"cell": {"a": 7.197, "b": 7.319, "c": 10.195}, "sites": [["Y", "4a", 0, 0, 0], ["Y", "4c", 0.25, 0.25, 0.25], ["Rh", "4d", 0.25, 0.25, 0.75], ["Sb", "4b", 0, 0, 0.5], ["O", "4e", 0, 0.25, 0.1286], ["O", "4e", 0, 0.25, 0.4232], ["O", "4e", 0, 0.25, 0.8486], ["O", "16j", 0.2056, 0.0332, 0.6261]], "relaxed_in": "r²SCAN", "starting_structure": "a guess, made by putting other elements into another crystal's structure, and relaxing or resizing it with learned potentials"}, "values": {"sites": {"Y1": {"Vzz_1e21_V_per_m2": 7.9, "asymmetry": 0.89}, "Y2": {"Vzz_1e21_V_per_m2": -14.0, "asymmetry": 0.47}, "Rh": {"Vzz_1e21_V_per_m2": -7.29, "asymmetry": 0.18}, "Sb": {"Vzz_1e21_V_per_m2": 11.8, "asymmetry": 0.38, "Vzz_axis": "along b", "isotope": "121Sb", "quadrupole_coupling_size_MHz": 155, "highest_NQR_line_MHz": 45.4}, "O1": {"Vzz_1e21_V_per_m2": 0.65, "asymmetry": 0.4, "isotope": "17O", "quadrupole_coupling_size_MHz": 0.401, "highest_NQR_line_MHz": 0.117}, "O2": {"Vzz_1e21_V_per_m2": -6.89, "asymmetry": 0.9, "isotope": "17O", "quadrupole_coupling_size_MHz": 4.26, "highest_NQR_line_MHz": 1.15}, "O3": {"Vzz_1e21_V_per_m2": -8.45, "asymmetry": 0.74, "isotope": "17O", "quadrupole_coupling_size_MHz": 5.23, "highest_NQR_line_MHz": 1.44}, "O4": {"Vzz_1e21_V_per_m2": -7.87, "asymmetry": 0.9, "isotope": "17O", "quadrupole_coupling_size_MHz": 4.87, "highest_NQR_line_MHz": 1.31}}}, "ground_state": {"method": "r²SCAN", "program": "dft", "energy_above_hull_meV_per_atom": 0, "magnetic_order": "none"}, "notes_on_the_results": {"notes": ["By Löwdin's projections, Sb's p orbital along the axis of Vzz holds 0.58 electrons, and the two across it 0.59 each on average. These counts move charge from anions to cations, so they compare only between sites with like neighbours, and to about 0.03 electron. In our tests an imbalance of under 0.2 electron followed the gradient poorly.", "Where the asymmetry is near 1, Vzz's sign and axis say little."]}, "run_times": {"this_property": ["r²SCAN single point with electric field gradients (22 atoms, 144 k-points): 16 s on 4 vCPUs (AMD EPYC).", "r²SCAN single point (22 atoms, 144 k-points): 29 s on 4 vCPUs (AMD EPYC).", "Together these used 3.0 vCPU-minutes."]}}